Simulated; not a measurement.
{"material": "amorphous Ge₇₉Bi₂₁ oxide", "family": "optical oxide films and glasses", "design": {"base": "Ge", "second": "Bi", "second_percent": 21, "third": null, "third_percent": 0, "fourth": null, "fourth_percent": 0}, "nominal_atomic_percent": {"Bi": 7.25, "Ge": 27.29, "O": 65.46}, "method": "One cell of this glass, which learned potentials quenched from the melt and DFT then relaxed. One cell's values scatter about the glass's. Springs kept the hot anions from pairing. So fast a quench leaves more disorder than a real glass has, and the composition may really crystallise or unmix. VASP then calculated the cells in r²SCAN+rVV10 at one k-point, without spin. A cell counts as relaxed if no force is over 0.15 eV/Å. A learned potential proposes how the ions follow a strain or a field, and directions in which it slides are pinned. That can leave one cell's modulus a fifth too high. The moduli are Voigt's averages, an upper bound. Neighbours are counted within 1.32 times the cation's usual distance to its three nearest anions, and their means are over the cations. The mean bond length averages each kind of bond's median. The formation energy is from the elements' crystals and molecules, whose runs had their own cutoff and k-meshes, with no correction. The electrons' responses are plain r²SCAN's. ε∞ and the Born charges are from our DFT code, by perturbation theory on a 3×3×3 mesh, and the ions' part of κ from its r²SCAN+rVV10 forces at one k-point. For the charges and the ions' part, our DFT code first relaxed each cell's atoms and volume again, in r²SCAN+rVV10. ε∞, the other values and any relaxed structure shown are of the cells as VASP had relaxed them. The spectrum is VASP's, of independent electrons on a 2×2×2 mesh, with the empty bands raised by HSE06's shift. Tauc's line is fitted where α is 30,000 to 200,000 per cm, and no gap is given where it ends well below the cells' lowest transitions. The index is at 633 nm, from our DFT code's ε∞, with that spectrum's dispersion.", "check_against_measurements": {"summary": "Against measurements on dense films and bulk glasses of oxides and oxynitrides, this method's mean error, and its root-mean-square error in a change, were: density 1% low and 5% (45 cases); Young's modulus 18% low and 21% (29 cases); index 1% high and 3% (34 cases); dielectric constant κ 3% low and 37% (76 cases); Tauc gap 13% low and 23% (31 cases, and 1 with no value). Over amorphous materials of all sorts, they were 1% high and 2% for 50 bond lengths, and 1% high and 13% for 53 coordination numbers. No formation energy or thermal conductivity was compared. Those cases had ε∞, the Born charges and the forces from VASP, so the index and κ with our DFT code's haven't been compared with measurements.", "properties": {"density": {"bar": "met", "least_change_taken_as_resolved": "12%"}, "Young's modulus": {"bar": "missed, with an error in a change of 21% (23% among films), against a bar of 11% and 64% for predicting no change", "least_change_taken_as_resolved": "26%"}, "refractive index": {"bar": "missed, with an error in a change of 4.1% among films, against a bar of 3.5% and 19% for predicting no change", "least_change_taken_as_resolved": "7%"}, "dielectric constant κ": {"bar": "missed, with an error in a change of 37% (45% among films), against a bar of 15% and 90% for predicting no change", "least_change_taken_as_resolved": "57%"}, "Tauc gap": {"bar": "missed, with an error in a change of 23%, against a bar of 9% and 39% for predicting no change", "least_change_taken_as_resolved": "26%"}, "mean bond length": {"bar": "missed, with an error in a change of 2.7% among films, against a bar of 2% and 22% for predicting no change", "least_change_taken_as_resolved": "4%"}, "mean coordination number": {"bar": "missed, with an error in a change of 13% (15% among films), against a bar of 10% and 69% for predicting no change", "least_change_taken_as_resolved": "17%"}}}, "atoms_in_the_cell": {"Bi": 8, "Ge": 27, "O": 66}, "density_g_per_cm3": 4.875, "youngs_modulus_gpa": 51.088, "mean_coordination": 4.257, "mean_bond_length_angstrom": 1.878, "formation_energy_ev_per_atom": -1.648, "static_dielectric_constant": 8.827, "refractive_index": 1.811, "tauc_gap_ev": 4.744, "bulk_modulus_gpa": 31.822, "shear_modulus_gpa": 20.726, "electronic_dielectric_constant": 3.175, "hse06_gap_between_levels_at_gamma_ev": 4.731, "failures": [], "structure_from_the_learned_potential": {"cubic_cell_side_angstrom": 11.793, "positions_angstrom": {"Bi": [[6.829, 11.491, 2.687], [8.944, 4.623, 4.098], [10.096, 1.01, 4.9], [1.67, 11.277, 10.82], [6.502, 2.092, 4.966], [5.303, 5.447, 9.756], [0.347, 7.142, 4.916], [4.539, 1.938, 0.498]], "Ge": [[4.124, 3.433, 7.062], [5.802, 9.754, 5.57], [5.292, 10.132, 8.758], [0.791, 4.709, 2.592], [9.648, 0.67, 8.144], [7.598, 11.492, 10.704], [0.751, 7.6, 8.884], [10.998, 11.762, 1.191], [10.207, 9.436, 7.82], [4.897, 9.277, 0.959], [8.114, 8.921, 0.819], [7.402, 4.741, 7.083], [9.961, 9.649, 3.206], [3.835, 7.906, 3.93], [10.781, 2.85, 10.121], [9.849, 7.864, 10.297], [5.636, 5.279, 3.264], [1.457, 4.173, 11.55], [8.583, 1.998, 0.615], [7.004, 4.591, 0.668], [8.874, 5.113, 9.782], [3.349, 3.4, 3.729], [1.593, 1.786, 1.795], [2.478, 5.192, 8.46], [3.654, 7.916, 10.151], [3.664, 1.033, 8.966], [8.087, 7.577, 5.934]], "O": [[8.459, 8.93, 2.543], [5.173, 10.945, 1.437], [6.453, 8.517, 0.524], [4.189, 6.576, 11.174], [4.365, 8.394, 2.357], [11.068, 8.769, 4.166], [6.773, 4.387, 4.292], [4.552, 4.072, 2.611], [10.836, 1.834, 8.712], [8.113, 5.329, 11.342], [4.24, 3.085, 5.191], [2.597, 3.191, 0.688], [10.73, 10.116, 1.689], [8.447, 10.495, 0.074], [0.353, 3.033, 2.312], [1.69, 4.955, 10.054], [2.069, 8.508, 9.588], [6.673, 5.78, 1.925], [3.822, 11.064, 8.716], [9.015, 8.832, 6.734], [0.983, 5.37, 0.964], [6.205, 10.692, 10.142], [9.256, 2.569, 10.928], [8.702, 4.092, 6.136], [11.449, 0.067, 11.316], [11.432, 5.674, 3.467], [10.63, 11.105, 7.574], [3.73, 9.247, 11.457], [5.838, 3.975, 6.954], [4.798, 6.438, 4.239], [1.096, 6.229, 7.886], [4.219, 9.074, 5.202], [3.937, 3.961, 8.928], [2.115, 4.635, 3.767], [7.199, 1.04, 0.04], [8.982, 6.768, 9.238], [5.996, 1.583, 2.993], [0.284, 2.86, 11.264], [10.506, 4.521, 9.652], [11.522, 7.403, 10.301], [0.457, 0.491, 2.29], [5.013, 8.481, 9.141], [8.472, 0.302, 9.35], [1.993, 1.078, 9.475], [7.773, 4.257, 8.744], [9.256, 7.813, 0.123], [11.705, 8.558, 7.646], [8.567, 2.121, 4.102], [4.72, 1.475, 10.273], [6.924, 8.517, 5.039], [7.949, 3.348, 1.514], [2.604, 4.335, 6.892], [4.101, 1.7, 7.41], [6.129, 10.216, 7.23], [8.888, 1.122, 6.651], [3.652, 6.506, 8.677], [2.49, 0.701, 0.606], [2.834, 1.87, 3.063], [9.611, 1.008, 1.595], [9.641, 9.399, 9.485], [6.06, 11.231, 4.672], [7.196, 6.482, 7.003], [5.635, 3.965, 11.592], [2.131, 7.643, 3.929], [9.315, 11.026, 4.095], [9.078, 6.645, 4.865]]}}, "structure_relaxed_by_dft": {"cubic_cell_side_angstrom": 11.689, "positions_angstrom": {"Bi": [[6.809, 11.351, 2.638], [8.905, 4.645, 3.972], [10.12, 1.053, 4.806], [1.669, 11.109, 10.662], [6.556, 2.089, 4.906], [5.266, 5.254, 9.637], [0.213, 7.06, 5.019], [4.546, 1.808, 0.53]], "Ge": [[4.098, 3.327, 6.953], [5.722, 9.73, 5.53], [5.232, 10.009, 8.71], [0.783, 4.646, 2.618], [9.536, 0.72, 8.031], [7.526, 11.399, 10.607], [0.728, 7.495, 8.778], [10.887, 11.598, 1.144], [10.092, 9.404, 7.749], [4.792, 9.209, 0.945], [8.027, 8.83, 0.849], [7.369, 4.705, 6.963], [9.868, 9.57, 3.222], [3.709, 7.873, 3.943], [10.695, 2.834, 10.055], [9.779, 7.845, 10.229], [5.574, 5.276, 3.268], [1.464, 4.129, 11.476], [8.507, 2.001, 0.641], [6.932, 4.596, 0.668], [8.815, 5.119, 9.676], [3.352, 3.33, 3.669], [1.587, 1.723, 1.757], [2.42, 5.067, 8.343], [3.637, 7.758, 10.001], [3.648, 1.021, 8.894], [8.002, 7.566, 5.881]], "O": [[8.368, 8.826, 2.58], [5.096, 10.893, 1.375], [6.359, 8.421, 0.595], [4.171, 6.434, 11.055], [4.147, 8.381, 2.338], [10.984, 8.806, 4.271], [6.715, 4.411, 4.315], [4.543, 4.045, 2.563], [10.727, 1.883, 8.599], [7.944, 5.384, 11.177], [4.282, 3.01, 5.111], [2.592, 3.119, 0.708], [10.628, 9.956, 1.673], [8.383, 10.41, 0.101], [0.347, 2.96, 2.347], [1.658, 4.916, 9.97], [2.079, 8.411, 9.399], [6.628, 5.785, 1.935], [3.739, 10.918, 8.726], [8.812, 8.88, 6.726], [0.982, 5.326, 0.996], [6.158, 10.51, 10.111], [9.146, 2.531, 10.814], [8.712, 4.107, 6.041], [11.316, 0.029, 11.159], [11.281, 5.556, 3.516], [10.557, 11.062, 7.489], [3.673, 9.122, 11.296], [5.809, 3.896, 6.958], [4.714, 6.426, 4.23], [1.024, 6.105, 7.775], [4.128, 9.062, 5.191], [3.834, 3.803, 8.835], [2.121, 4.568, 3.778], [7.111, 1.038, 0.075], [8.954, 6.77, 9.104], [6.081, 1.609, 2.891], [0.289, 2.802, 11.215], [10.458, 4.538, 9.671], [11.455, 7.383, 10.249], [0.448, 0.43, 2.257], [5.015, 8.33, 9.017], [8.303, 0.329, 9.191], [1.971, 1.107, 9.398], [7.774, 4.211, 8.626], [9.173, 7.723, 0.153], [11.547, 8.446, 7.537], [8.632, 2.245, 3.997], [4.77, 1.419, 10.162], [6.829, 8.488, 4.963], [7.957, 3.41, 1.508], [2.559, 4.213, 6.769], [4.092, 1.591, 7.298], [6.056, 10.212, 7.184], [8.813, 1.17, 6.514], [3.615, 6.37, 8.542], [2.49, 0.612, 0.579], [2.848, 1.788, 3.024], [9.518, 0.969, 1.594], [9.587, 9.4, 9.444], [5.993, 11.208, 4.624], [7.094, 6.442, 6.908], [5.601, 3.872, 11.502], [2.018, 7.552, 4.032], [9.201, 11.008, 4.02], [9.101, 6.687, 4.87]]}}, "run_times": ["r²SCAN response to a field in our DFT code, 8 runs (96 to 101 atoms): 29 to 41 s each on one H100.", "r²SCAN+rVV10 relaxation in our DFT code, 4 runs (96 to 101 atoms): 73 to 187 s each on 8 vCPUs (Intel Xeon).", "r²SCAN+rVV10 force constants in our DFT code, along moves proposed by the learned potential PET-MAD-S 1.6, 4 runs (96 to 101 atoms): 140 to 257 s each on 8 vCPUs (AMD EPYC, Intel Xeon)."]}